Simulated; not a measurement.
{"formula": "SrY4S5", "space_group": "C2/m", "property": "electric field gradients and quadrupole couplings", "method": {"name": "r²SCAN", "program": "dft", "known_error": "In our tests on 74 crystals, 83 quadrupole couplings of various elements lay typically 10% from the measured ones, and within 25% four times in five, though small ones can be far off."}, "notes": ["The gradients are for atoms at rest. Vzz is the tensor's principal value of largest size. A coupling is the size of eQVzz/h, for the isotope's tabulated quadrupole moment Q (Stone, IAEA, INDC(NDS)-0833, 2021). A site's number counts its element's sites in the structure's order."], "caution": "Some of these results are doubtful; see the notes after them.", "structure": {"cell": {"a": 13.189, "b": 3.955, "c": 9.745, "beta": 119.55}, "sites": [["Sr", "2a", 0, 0, 0], ["Y", "4i", 0.1973, 0, 0.7863], ["Y", "4i", 0.4042, 0, 0.597], ["S", "2c", 0, 0, 0.5], ["S", "4i", 0.2014, 0, 0.3095], ["S", "4i", 0.3902, 0, 0.1028]], "relaxed_in": "r²SCAN", "starting_structure": "a calculated one from the Alexandria database"}, "values": {"sites": {"Sr": {"Vzz_1e21_V_per_m2": 1.29, "asymmetry": 0.23, "isotope": "87Sr", "quadrupole_coupling_size_MHz": 9.55, "highest_NQR_line_MHz": 1.58}, "Y1": {"Vzz_1e21_V_per_m2": 1.23, "asymmetry": 0.2}, "Y2": {"Vzz_1e21_V_per_m2": -0.67, "asymmetry": 0.38}, "S1": {"Vzz_1e21_V_per_m2": 0.22, "asymmetry": 1.0, "isotope": "33S", "quadrupole_coupling_size_MHz": 0.363, "highest_NQR_line_MHz": 0.209}, "S2": {"Vzz_1e21_V_per_m2": -1.58, "asymmetry": 0.19, "Vzz_axis": "along its bonds to Sr and Y", "isotope": "33S", "quadrupole_coupling_size_MHz": 2.66, "highest_NQR_line_MHz": 1.34}, "S3": {"Vzz_1e21_V_per_m2": 1.8, "asymmetry": 0.16, "Vzz_axis": "towards a neighbouring Y", "isotope": "33S", "quadrupole_coupling_size_MHz": 3.01, "highest_NQR_line_MHz": 1.51}}}, "ground_state": {"method": "r²SCAN", "program": "dft", "energy_above_hull_meV_per_atom": 24, "magnetic_order": "none"}, "notes_on_the_results": {"notes": ["At S1, a coarser mesh of k-points changes the gradient by 10%.", "By Löwdin's projections, S1's p orbital along the axis of Vzz holds 1.56 electrons, and the two across it 1.56 each on average; S2's p orbital along the axis of Vzz holds 1.60 electrons, and the two across it 1.57 each on average; S3's p orbital along the axis of Vzz holds 1.57 electrons, and the two across it 1.60 each on average. These counts move charge from anions to cations, so they compare only between sites with like neighbours, and to about 0.03 electron. In our tests an imbalance of under 0.2 electron followed the gradient poorly.", "At Sr, Y1 and Y2, a coarser mesh of k-points may change the gradient by up to a quarter, or by 0.04 × 10²¹ V/m² where it is small.", "Where the asymmetry is near 1, Vzz's sign and axis say little."]}, "run_times": {"this_property": ["r²SCAN single point with electric field gradients, 2 runs (10 atoms): 13 s (864 k-points) and 25 s (1,920 k-points) on 16 vCPUs (AMD EPYC).", "r²SCAN single point (10 atoms, 432 k-points): 12 s on 16 vCPUs (AMD EPYC).", "Together these used 13 vCPU-minutes."]}}